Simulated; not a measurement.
{"formula": "NaBiF6", "space_group": "R-3", "property": "lattice thermal conductivity", "of": {"temperature_K": 300}, "method": {"name": "the phonons' Boltzmann equation with three-phonon, four-phonon and isotope scattering, and wave-like tunnelling between branches, on forces from r²SCAN", "program": "The DFT code, phono3py 4.13 and FourPhonon 1.3, with our own scripts for the force constants", "known_error": "In our tests near 300 K, some in PBEsol, crystals that were too anharmonic for this method or had imaginary modes came out at 0.3 to 4 times the measured value."}, "notes": ["Wavevectors q are in the reciprocal axes of the conventional cell.", "The vibrations are calculated without spin–orbit coupling, which can shift them with such heavy atoms.", "The remaining notes are on the crystal's structure and ground state.", "The gap of a halide in r²SCAN is typically 25 to 35% too narrow, by our tests."], "caution": "Some of these results are doubtful; see the notes after them.", "values": {"conductivity_W_per_m_K": null}, "structure": {"cell": {"a": 5.311, "c": 15.367}, "sites": [["Na", "3a", 0, 0, 0], ["Bi", "3b", 0, 0, 0.5], ["F", "18f", 0.0118, 0.3121, 0.5761]], "relaxed_in": "r²SCAN", "starting_structure": "a calculated one from the Materials Project"}, "ground_state": {"method": "r²SCAN", "program": "dft", "energy_above_hull_meV_per_atom": 0, "magnetic_order": "none"}, "notes_on_the_results": {"notes": ["The conductivity isn't settled, since at 300 K the calculated widths of its phonons are on average 9.3% of their frequencies, and we trust this perturbation theory only up to 8%. Without four-phonon scattering, whose calculated rates are unsure once they are so high, the mean width would be 5.3%. The fitted force constants give no imaginary phonon.", "The solution itself came to 1.34 W/(m K), as a mean over directions. That and the figures below may be far off, and count as no values. In our tests, crystals that were too anharmonic mostly came out at 0.4 to 0.9 times their measured conductivities, but CuI at 4 times. The force constants were fitted to the forces in 170 randomly displaced supercells, with Born charges found by perturbation theory with r²SCAN.", "By direction, the solution came to 1.24 W/(m K) in the plane of a and b, and 1.55 along c.", "The heat capacity is 2.26 MJ/(m³ K). In displacements as large as classical thermal motion's, the cubic forces are 21% of the harmonic ones. The strongest bonds set that figure, which says little of a loosely held atom. Over all the modes, most of which carry little heat, the phonons' widths are on average 9.3% of their frequencies, and would be 5.3% without four-phonon scattering. Four-phonon collisions make 29% of the scattering of those that carry the heat.", "Half of the heat is carried by phonons below 33 cm⁻¹, and nine tenths below 135, in a spectrum that reaches 597 and whose widest gap runs from 273 to 512. Half is carried by free paths of over 5.8 nm, in modes that hold 2.5% of the heat capacity. Half is carried by phonons that are faster than 1.8 km/s, and half by those that live longer than 3.3 ps. These medians follow whichever modes still carry the heat, so more scattering can raise them.", "By frequency, in steps of 25 cm⁻¹ from zero, the shares of the heat are 35, 45, 6, 3, 1, 3, 1, 2 and 2%, with 3% above 225. By branch, counted from the lowest at each wavevector, the first 6 carry 33, 33, 19, 1, 1 and 3%, and the other 18 together 11%.", "These are the 8 modes with the largest shares of the heat on this mesh of 1,089 wavevectors, each with its number of equivalent wavevectors, its frequency, speed and lifetime, and their joint share: branch 1 at q = (1/11, 0, 0), ×6, 8 cm⁻¹, 2.2 km/s, 25 ps, 3.9%; branch 2 at q = (1/11, 0, 0), ×6, 11 cm⁻¹, 2.6 km/s, 18 ps, 3.8%; branch 3 at q = (1/11, 0, 0), ×6, 16 cm⁻¹, 2.9 km/s, 9.7 ps, 2.5%; branch 2 at q = (0, 1/11, 1/3), ×6, 12 cm⁻¹, 2.1 km/s, 15 ps, 2.0%; branch 3 at q = (0, 0, 1/3), ×2, 18 cm⁻¹, 2.4 km/s, 18 ps, 1.3%; branch 1 at q = (2/11, 0, 0), ×6, 16 cm⁻¹, 2.2 km/s, 11 ps, 1.2%; branch 2 at q = (1/11, 0, 1/3), ×6, 20 cm⁻¹, 2.5 km/s, 6.4 ps, 1.2%; branch 3 at q = (1/11, 0, 1/3), ×6, 24 cm⁻¹, 2.6 km/s, 5.7 ps, 1.2%. The modes nearest Γ also stand for the longer waves that the mesh misses, so their shares, and those of the lowest frequencies, depend on the mesh. The four-phonon rates are sampled at random, so the lifetime and share of a mode that is scattered mostly that way can be far off.", "It would be 39% higher without four-phonon scattering, the same with one isotope of each element, and the same by relaxation times. Tunnelling between modes gives 25% of it, or 0.33 W/(m K), which is left out of the shares of the heat above. Our own correction for the longest sound waves, which phono3py's mesh samples poorly, gives 6% of the conductivity. In grains of 100 nm, whose walls scatter every phonon, it is 1.23 W/(m K), or 92% as much. Of the heat in those grains, tunnelling aside, half is carried below 34 cm⁻¹ and nine tenths below 144, and the lowest three branches carry 83%. With the bulk crystal's tunnelling, the conductivity within such a grain is 1.15 W/(m K) along a, 1.15 along b and 1.40 along c. Tunnelling isn't calculated again for the mean values without four-phonon scattering, with one isotope of each element and in grains, but is held at 0.33 W/(m K).", "By the fitted force constants, the lowest optical mode at Γ is 87 cm⁻¹, with 100% of its kinetic energy on F; and the lowest mode of the waves that double the cell, at q = (0, 1/2, 1), is 28 cm⁻¹, with 65% of its kinetic energy on Bi and 28% on F. Under 40 cm⁻¹ the fit can be off by tens of cm⁻¹, and can hide a weak instability.", "At 300 K its phonons are strongly damped. Heat then also shifts their frequencies, which is left out, and can change the value by a third or more.", "A separate calculation of its harmonic spectrum, by frozen waves, found no imaginary mode at its own wavevectors."]}, "run_times": {"this_property": ["Drawing of randomly displaced supercells: 1 s on 4 vCPUs (AMD EPYC).", "r²SCAN single point, 172 runs: from 6 s (24 atoms, 6 k-points) to 26 s (40 atoms, 2×2×2 k-mesh) on 4 vCPUs (AMD EPYC), summing to 41 min.", "r²SCAN single point, 2 runs (40 atoms, 12 k-points): 9 to 13 s each on 16 vCPUs (AMD EPYC).", "r²SCAN DFPT permittivity and Born charges with their ground state (8 atoms, 81 k-points, further k-points of its own for the field's response): 10 s on 16 vCPUs (AMD EPYC).", "phono3py and FourPhonon, phonon Boltzmann transport with three-phonon scattering and randomly sampled four-phonon processes, after a fit of force constants to given forces (8 atoms, 1,089 three-phonon q-points): 3.1 min on 16 vCPUs (AMD EPYC).", "Together these used 3.7 vCPU-hours."]}}